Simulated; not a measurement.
{"formula": "Pt3Ag7", "space_group": "C2/m", "property": "relaxed structure and formation energy", "method": {"name": "r²SCAN", "program": "our DFT code", "known_error": "On alloys and other crystals with few anions or none in our tests, it missed measured formation enthalpies by 0.05 eV per atom and volumes by 1.5% on average. Its competing phases and elements may have used any of our builds. Put on one zero, their energies agreed within 0.13 meV per atom in nine of ten, but about one magnetic run in fifty ended in another state."}, "notes": ["A learned potential took the relaxation's first steps, and DFT finished it. No distortion of lower symmetry was looked for, except any that an order of spins or orbitals brings, so the crystal may be unstable against one.", "The values with spin–orbit coupling rest on a further run, with no atom moved. All the others leave it out. In our tests on six compounds, our DFT code and VASP differed by 0.01 eV per atom on average in the coupling's effect on the formation energy.", "The hull is built from a list of measured and predicted phases of these elements, in the same method. Most of those were relaxed by a learned potential and then loosely by DFT, which in a few left the potential's cell as it was.", "In our tests the cohesive energies of 22 transition metals missed by 0.4 eV per atom on average, and a compound carries its elements' errors in proportion.", "The states at the Fermi level are averaged over about 0.1 eV.", "A label such as Pt1 counts that element's sites, in the structure's order.", "The formation energy is relative to fcc Pt and fcc Ag.", "Our list of phases has no other structure of this formula, so none was compared."], "values": {"formation_energy_eV_per_atom": -0.008, "energy_above_hull_meV_per_atom": 44, "cohesive_energy_eV_per_atom": 3.72, "band_gap_eV": 0.0, "states_at_fermi_level_per_eV_per_atom": 0.32, "unenhanced_sommerfeld_coefficient_mJ_per_K2_per_mol_of_atoms": 0.74, "density_g_per_cm3": 13.47, "volume_Å3_per_atom": 16.53, "magnetic_order": "none", "formation_energy_with_spin_orbit_eV_per_atom": 0.011, "band_gap_with_spin_orbit_eV": 0.0, "states_at_fermi_level_with_spin_orbit_per_eV_per_atom": 0.34, "dimensions_of_bonding": 3, "is_polar": false, "nearest_neighbours_Å": {"Pt–Pt": 2.81, "Pt–Ag": 2.83, "Ag–Ag": 2.85}, "neighbours": {"Pt1": "12 Ag (4 at 2.85, 4 at 2.86 and 4 at 2.87 Å) [cuboctahedron]", "Pt2": "2 Pt at 2.81 Å and 10 Ag at 2.83 to 2.89 Å [cuboctahedron]", "Ag1": "4 Pt (2 at 2.85 and 2 at 2.87 Å) and 8 Ag (4 at 2.85 and 4 at 2.87 Å) [cuboctahedron]", "Ag2": "5 Pt at 2.83 to 2.88 Å and 7 Ag (1 at 2.85 and 6 at 2.86 Å) [cuboctahedron]", "Ag3": "8 Ag (4 at 2.85 and 4 at 2.86 Å) and 4 Pt (2 at 2.87 and 2 at 2.89 Å) [cuboctahedron]", "Ag4": "5 Pt (1 at 2.83, 2 at 2.85 and 2 at 2.86 Å) and 7 Ag (1 at 2.85, 4 at 2.86 and 2 at 2.87 Å) [cuboctahedron]"}, "lowest_mixture_of_other_formulas": [{"formula": "PtAg2", "space_group": "P-3m1", "share_of_atoms": 0.84, "formation_energy_eV_per_atom": -0.057, "structure_is_from": "Alexandria"}, {"formula": "PtAg7", "space_group": "Fm-3m", "share_of_atoms": 0.16, "formation_energy_eV_per_atom": -0.026, "structure_is_from": "Alexandria"}], "energy_above_that_mixture_meV_per_atom": 44}, "structure": {"cell": {"a": 14.556, "b": 4.062, "c": 5.706, "beta": 101.54}, "sites": [["Pt", "2a", 0, 0, 0], ["Pt", "4i", 0.2013, 0, 0.5944], ["Ag", "2c", 0, 0, 0.5], ["Ag", "4i", 0.1999, 0, 0.098], ["Ag", "4i", 0.3999, 0, 0.202], ["Ag", "4i", 0.3995, 0, 0.7014]], "relaxed_in": "r²SCAN", "before_relaxation": {"source": "a calculated one from the Alexandria database", "space_group": "C2/m", "cell": {"a": 14.711, "b": 4.11, "c": 5.747, "beta": 101.41}, "sites": [["Pt", "2a", 0, 0, 0], ["Pt", "4i", 0.2016, 0, 0.5935], ["Ag", "2c", 0, 0, 0.5], ["Ag", "4i", 0.1999, 0, 0.0979], ["Ag", "4i", 0.3997, 0, 0.2022], ["Ag", "4i", 0.3995, 0, 0.7018]]}}, "notes_on_the_results": {"notes": ["The relaxed crystal is itself among the listed phases, one from Alexandria.", "No lower state came from starting with parallel or opposed spins."]}, "run_times": {"relaxation_and_ground_state": ["The learned potential PET-MAD, first guess at the structure, which DFT may not use (10 atoms): 10 s on 4 vCPUs (AMD EPYC).", "Our DFT code, r²SCAN single point, 4 runs (10 atoms): from 22 s (200 k-points, light settings) to 25 s (72 k-points, spin-polarised) on 4 vCPUs (Intel Xeon), summing to 94 s.", "Our DFT code, r²SCAN single point, 9 runs: from 6 s (10 atoms, 200 k-points, spin-polarised, light settings) to 43 s (20 atoms, 120 k-points, spin-polarised, light settings) on 16 vCPUs, summing to 2.9 min.", "Our DFT code, r²SCAN relaxation, 2 runs (10 atoms): 19 s (240 k-points, 5 steps) and 22 s (576 k-points, 4 steps) on 16 vCPUs (Intel Xeon).", "Our DFT code, r²SCAN single point with band energies (10 atoms, 280 k-points, bands at 404 k-points): 18 s on 16 vCPUs (Intel Xeon).", "Our DFT code, r²SCAN single point with density of states (10 atoms, 135 k-points, 1,080-point k-mesh for the density of states): 16 s on 16 vCPUs (Intel Xeon).", "Our DFT code, r²SCAN+SOC single point with density of states (10 atoms, 135 k-points, 1,080-point k-mesh for the density of states): 91 s on 16 vCPUs (Intel Xeon).", "Together these used 97 vCPU-minutes."]}}